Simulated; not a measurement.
{"compound": "Ti(C5H5)2(CH3Se)2", "formula": "C12H16Se2Ti", "g_per_mol": 366.1, "ligands_with_charges_guessed_from_their_bond_lengths": {"C5H5": "c1cc[cH-]c1, bound by 5 C", "CH3Se": "C[Se-], bound by 1 Se"}, "crystal": "The start is a measured structure (at 120 K, Hector et al., 2008, doi:10.1021/cm800802g; COD 4001225). As it's used here, it's in P4_12_12 and is made of molecules, with 4 C12H16Se2Ti in a primitive cell.", "method": "Plane-wave PAW DFT in VASP 6.6.1, at 520 eV, without spin–orbit coupling. rev-vdW-DF2 relaxed the crystal, with its cell and in its starting symmetry unless a mode at Γ proved clearly unstable, and the free molecule. r²SCAN-D4, r²SCAN+rVV10 and, in all but the dearest crystals, PBE0-D4 are single points on those structures. The compound is taken to stay this crystal and to evaporate whole: melting, other crystal forms, the loss of a ligand and decomposition weren't calculated, so a value doesn't show that it can be sublimed. Each molecule is in a cube that keeps it over 9 Å from its images, with a dipole correction. The crystal's k-mesh is 2×2×1 for its energies, in a primitive cell of 9.4×9.4×14.4 Å, and repeats over at least 10.5 Å for its relaxation. PBE0's exact exchange is cut off at 7 Å in both phases. No larger or smaller molecule was tried in the vapour. Every method shares rev-vdW-DF2's harmonic vibrations. The crystal has no thermal expansion or disorder, which overstates the entropy of sublimation and the pressure. The gas is ideal, with one conformer and any mirror image. Above its melting point the real pressure is the liquid's, which is lower. The vibrations come from finite differences, of 0.015 Å in the gas and 0.015 Å in the crystal, in a cell of 248 atoms at one k-point, with Phonopy and no dipole–dipole correction. Imaginary modes count as real, and none as under 8 cm⁻¹. By our own approximation, each group that can turn has a weak further spring, so that its entropy tends to a free rotor's and doesn't grow without limit.", "known_errors": ["In a check against measurements, rev-vdW-DF2 met our marks for enthalpies and temperatures, but missed our mark for changes between like compounds. They're mostly halides, carbonyls, cyclopentadienyls and β-diketonates, with no amide or alkoxide. Some vibrations, single points and gases' shapes were redone after its first scores.", "On 69 measured crystals the enthalpy's mean error was 13% in rev-vdW-DF2, 13% in r²SCAN-D4, 19% in r²SCAN+rVV10 and 11% in PBE0-D4, with biases of +8%, +3%, +17% and +3%. Part of that is the measurements', as two of one compound differ by 13% on average, in the 39 that have several. In rev-vdW-DF2 the change between 92 like pairs was off by 14 kJ/mol (81% of its mean size), with the right sign in 40 of the 53 changes of 10 kJ/mol or more.", "On 29, the kelvins at which a measured pressure is reached were off by 8%, 12%, 8% and 12%, in that order of methods, and the pressures by a mean 1.0, 1.6, 1.0 and 1.7 powers of ten. For the 16 metal-organics, hypothetical packings included, log10 of the calculated pressure over the measured one averaged +1.2, +1.9, +0.1 and +2.4, and 9 M(acac)3's entropies of sublimation were 12 to 20% too high, which r²SCAN+rVV10's high enthalpies offset.", "Hypothetical packings were off by 24% in 25 enthalpies and 15% in 6 temperatures, in rev-vdW-DF2. The worst temperature, ZrBr4's, was off by -44%.", "A second DFT program, our DFT code, repeated 44 early crystals' static energies on the same structures. It differed by a mean 1.5% in r²SCAN+rVV10, but was always lower in rev-vdW-DF2: by 4 to 7% for compounds with carbon, and by up to 18% for halides.", "In small crystals, 680 eV (six tested) or finer grids (five) moved the static energies by 0.6% at most. Another 3 Å on the least vacuum and the mesh's least repeat (eleven) moved them by up to 0.3%, or 2% in SbI3. A larger cell for the vibrations moved six crystals' entropies by up to 1.6%, and their lowest optical modes by up to 7%, but in 39 whose first cell had forces of over 0.04 eV/Å it moved the entropy by up to 6%, and in 17 of those a low mode by 10 to 58%. ", "For a random 30 early molecules of over 35 atoms, a longer search of the gas's shapes, from another seed, gained at most 0.6 kJ/mol (0.3% of the static energy). "], "spin": {"net_unpaired_electrons": "0", "about": "The lowest that was found in r²SCAN, for the molecule in its starting shape. It's held in both phases, with the crystal's molecules parallel.", "others_in_kJ_per_mol_above_it": {"2": 155}}, "sublimation": [{"change": "Ti(C5H5)2(CH3Se)2, crystal → Ti(C5H5)2(CH3Se)2, gas", "static_energy_kJ_per_mol": {"rev-vdW-DF2": 125.5, "r²SCAN-D4": 110.9, "r²SCAN+rVV10": 127.4, "PBE0-D4": 114.6, "range": "16.5 kJ/mol, 14% of their mean size"}, "enthalpy_at_298_K_kJ_per_mol": {"rev-vdW-DF2": 121.1, "r²SCAN-D4": 106.5, "r²SCAN+rVV10": 122.9, "PBE0-D4": 110.1, "range": "16.4 kJ/mol, 14% of their mean size"}, "entropy_at_298_K_and_1_bar_J_per_mol_K": 204, "zero_point_change_kJ_per_mol": -2.0}], "vapour_pressure_over_the_crystal": {"°C": [25, 150, 200, 250], "log10_Pa": {"r²SCAN-D4": [-3.0, 2.5, 3.9, 4.9], "r²SCAN+rVV10": [-5.9, 0.5, 2.0, 3.3], "PBE0-D4": [-3.6, 2.0, 4.6]}, "K_at_which_it_is_133_Pa_(1_Torr)": {"rev-vdW-DF2": 469, "r²SCAN-D4": 411, "r²SCAN+rVV10": 476, "PBE0-D4": 426, "range": "65 K, 15% of their mean size"}}, "parts_of_the_first_static_energy_kJ_per_mol": {"parting_the_rigid_molecules_in_rev-vdW-DF2": 128.6, "their_relaxing_in_the_gas_in_rev-vdW-DF2": -3.1, "the_D4_term_of_r²SCAN-D4": 63.5, "the_D4_term_of_PBE0-D4": 107.5}, "in_rev-vdW-DF2": {"mean_bonds_Å": {"measured": {"Ti–Se": 2.533, "Ti–C": 2.387}, "relaxed_crystal": {"Ti–Se": 2.539, "Ti–C": 2.385}, "gas": {"Ti–Se": 2.527, "Ti–C": 2.393}}, "crystal": {"density_g_per_cm3": 1.926, "short_contacts_between_molecules_Å": {"Se···H": 2.82, "C···H": 2.78, "C···C": 3.47}, "lowest_optical_modes_at_Γ_cm-1": "18 21 22 29 29 39 40 40 46 46 48 53", "space_group": "P4_12_12", "hall_symbol": "P 4abw 2nw", "cell_Å_and_degrees": [9.374, 9.374, 14.367, 90.0, 90.0, 90.0], "fractional_sites": "Se 0.9844 0.8255 0.1047; Ti 0.0372 0.0372 0.0000; C 0.9828 0.6538 0.0247; C 0.0198 0.2851 0.0230; C 0.1203 0.2340 0.0893; C 0.8838 0.2287 0.0466; C 0.0475 0.1420 0.1515; C 0.9005 0.1397 0.1253; H 0.9419 0.5650 0.0669; H 0.0906 0.6271 0.9999; H 0.9115 0.6741 0.9652; H 0.0427 0.3564 0.9650; H 0.2339 0.2596 0.0907; H 0.7844 0.2519 0.0112; H 0.0956 0.0841 0.2093; H 0.8160 0.0804 0.1599"}, "gas": {"Ti(C5H5)2(CH3Se)2": {"search": "The learned potential OrbMol-v2 relaxed 24 shaken starts, with any groups turned, and no other isomer tried. DFT relaxed the shape that it has in the crystal's start, and the potential's lowest. They ended within 0.3 kJ/mol. One ring was then turned halfway to its next atom and it was relaxed again, which gained under 0.3 kJ/mol, if anything.", "ligand_atoms_at_bonding_distance": "Ti has 10 C and 2 Se", "dipole_D": 2.41, "symmetry_within_0.3_Å": {"symmetry_number": 2, "is_chiral": true}, "lowest_modes_cm-1": "56 66 81 104 114 117 141 156 162 165 169 181", "structure_Å": "Se 1.032 0.018 -1.833; Se 0.323 -1.530 1.407; Ti -0.460 0.513 0.145; C 0.579 -1.810 -2.424; C 2.289 -1.389 1.524; C -0.428 2.269 1.727; C -0.475 2.883 0.445; C 0.821 1.604 1.850; C 0.725 2.571 -0.233; C 1.530 1.781 0.640; C -2.143 -0.128 -1.434; C -2.560 1.065 -0.789; C -2.091 -1.155 -0.463; C -2.795 0.765 0.582; C -2.492 -0.600 0.788; H 1.312 -2.096 -3.188; H -0.430 -1.857 -2.854; H 0.647 -2.479 -1.554; H 2.658 -2.333 1.942; H 2.596 -0.559 2.174; H 2.682 -1.235 0.508; H -1.194 2.321 2.496; H -1.294 3.480 0.052; H 1.155 1.051 2.722; H 0.992 2.883 -1.240; H 2.510 1.376 0.404; H -1.899 -0.221 -2.488; H -2.704 2.028 -1.272; H -1.786 -2.184 -0.631; H -3.138 1.464 1.340; H -2.558 -1.136 1.732"}}}, "run_times": ["r²SCAN single point on a molecule, to choose its spin, in VASP, 2 runs (31 atoms): 90 to 100 s each on 16 vCPUs (AMD EPYC, Intel Xeon).", "rev-vdW-DF2 relaxation of a crystal and its cell in VASP (124 atoms): 1,149 s on 16 vCPUs (Intel Xeon).", "rev-vdW-DF2 force constants of a crystal by finite differences in VASP, 4 runs (248 atoms): 2,191 to 2,686 s each on 32 vCPUs (AMD EPYC, Intel Xeon).", "phonons and free energies from the force constants, in Phonopy (124 atoms): 4 s on 4 vCPUs (AMD EPYC).", "single points on a crystal, up to r²SCAN+rVV10, in VASP (124 atoms): 510 s on 16 vCPUs (AMD EPYC).", "single points on a crystal, up to PBE0, in VASP (124 atoms): 2,140 s on 16 vCPUs (AMD EPYC).", "rev-vdW-DF2 single point on a molecule in its crystal's shape, in VASP (31 atoms): 81 s on 16 vCPUs (AMD EPYC).", "a search of a molecule's shapes, with the learned potential OrbMol-v2 (31 atoms): 188 s on 8 vCPUs (AMD EPYC).", "rev-vdW-DF2 relaxation of a molecule in VASP, 3 runs (31 atoms): 806 to 1,728 s each on 16 vCPUs (AMD EPYC).", "rev-vdW-DF2 force constants of a molecule by finite differences in VASP, 2 runs (31 atoms): 1,332 to 1,723 s each on 16 vCPUs (AMD EPYC, Intel Xeon).", "single points on a molecule, up to r²SCAN+rVV10, in VASP (31 atoms): 258 s on 16 vCPUs (AMD EPYC).", "single points on a molecule, up to PBE0, in VASP (31 atoms): 148 s on 16 vCPUs (AMD EPYC)."]}